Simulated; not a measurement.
{"formula": "Pb2ScTaO6", "space_group": "Fm-3m", "property": "band gap under pressure", "method": {"name": "r²SCAN, from cells of slightly less and more volume with the shape and atoms relaxed, at 0 K", "program": "dft", "known_error": "In our tests of r²SCAN on nine mostly stiff crystals without moments, the gap's dE/d ln V was on average 1.0 eV from the measured one and its dE/dP 7 meV per GPa, though a soft crystal's error per GPa can be many times that."}, "notes": ["The slopes leave out spin–orbit coupling, which can change them.", "The remaining notes are on the crystal's structure and ground state.", "A real form can lie above another if it is made at high pressure or temperature. DFT can also misrank two forms, as r²SCAN puts rutile above anatase, and hcp Co above bcc.", "In a wide-gap oxide of Ti, V, Nb, Ta, Mo or W, the gap in r²SCAN is typically 0 to 15% below the measured edge of absorption, by our tests.", "With spin–orbit coupling a gap in r²SCAN is usually too narrow, so it needn't be nearer the real one than the gap without."], "caution": "Some of these results are doubtful; see the notes after them.", "structure": {"cell": {"a": 8.132}, "sites": [["Pb", "8c", 0.25, 0.25, 0.25], ["Sc", "4a", 0, 0, 0], ["Ta", "4b", 0.5, 0.5, 0.5], ["O", "24e", 0.2563, 0, 0]], "relaxed_in": "r²SCAN", "starting_structure": "a calculated one from the Materials Project"}, "values": {"gap_slope_with_pressure_meV_per_GPa": 3.1, "gap_slope_with_log_volume_eV": -0.53, "least_direct_gap_slope_with_log_volume_eV": -0.53, "hydrostatic_bulk_modulus_GPa": 173}, "ground_state": {"method": "r²SCAN", "program": "dft", "energy_above_hull_meV_per_atom": 37, "band_gap_eV": 3.07, "band_gap_with_spin_orbit_eV": 2.66, "magnetic_order": "none"}, "notes_on_the_results": {"notes": ["With 2% less and more volume (steps of 0.02 in ln V), and the shape and atoms relaxed, the pressure changes by +3.60 and −3.30 GPa, which is a bulk modulus of 173 GPa.", "The r²SCAN gap changes by +9 meV when squeezed and by −12 meV when stretched, so dE/d ln V is −0.53 eV and dE/dP is 3.1 meV per GPa.", "The gap stays direct, so the least direct gap has nearly the same slope.", "Its elastic constants didn't settle whether the structure is mechanically stable, and these results are for it with its symmetry kept.", "A slope of under 1 eV in the volume is within the method's error, so even its sign is unsure.", "The remaining notes are on the crystal's structure and ground state.", "Another structure of this formula, one from our own calculations in space group R3, lies 25 meV per atom below the crystal."]}, "run_times": {"this_property": ["r²SCAN relaxation in a fixed cell, 3 runs (10 atoms, 7×7×7 k-mesh): from 10 s (1 step) to 21 s (3 steps) on 4 vCPUs (AMD EPYC), summing to 51 s.", "r²SCAN single point with band energies, 3 runs (10 atoms, 4×4×4 k-mesh): from 8 s to 10 s (both of those: bands at 24 k-points) on 4 vCPUs (AMD EPYC), summing to 28 s.", "Together these used 5.3 vCPU-minutes."]}}